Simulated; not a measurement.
{"formula": "PdZnAl3", "space_group": "Cmce", "property": "plasma frequency and Fermi velocity", "method": {"name": "r²SCAN", "program": "The DFT code and BoltzTraP2 26.3.1", "known_error": "In our tests on 28 metals, its plasma frequencies missed the measured ones by 13% in the median and were mostly too high, most of all in the magnets Fe and FeSn, at 1.7 and 2.6 times the measured."}, "notes": ["BoltzTraP2 interpolated the bands from 5808 irreducible k-points. The sums over the Fermi surface are at 300 K, without spin–orbit coupling. The plasma frequency is Drude's, unscreened. All electrons are taken to have one mean free path λ, which isn't calculated. Correlations that make electrons heavier are left out."], "structure": {"cell": {"a": 9.229, "b": 14.65, "c": 4.709}, "sites": [["Pd", "8e", 0.25, 0.1333, 0.25], ["Zn", "8f", 0, 0.0916, 0.551], ["Al", "8d", 0.1438, 0, 0], ["Al", "8e", 0.25, 0.3111, 0.25], ["Al", "8f", 0, 0.1939, 0.0778]], "relaxed_in": "r²SCAN", "starting_structure": "a calculated one from the Alexandria database"}, "values": {"plasma_frequency_eV": 5.29, "rms_fermi_velocity_1e5_m_per_s": 7.96, "resistivity_times_mean_free_path_1e-16_ohm_m2": 15.1, "lowest_plasma_frequency_eV": 4.56, "highest_plasma_frequency_eV": 6.37, "resistivity_times_mean_free_path_along_best_axis_1e-16_ohm_m2": 11.1, "resistivity_times_mean_free_path_along_worst_axis_1e-16_ohm_m2": 19.5}, "ground_state": {"method": "r²SCAN", "program": "dft", "energy_above_hull_meV_per_atom": 110, "magnetic_order": "none"}, "notes_on_the_results": {"notes": ["The plasma frequency is 6.37 eV along b, 4.75 along a and 4.56 along c, with a root mean square of 5.29. On their own k-mesh, these sums have 0.27 states per eV and atom at the Fermi level.", "The resistivity times λ is 11.1 × 10⁻¹⁶ Ω m² along b, 17.6 along a and 19.5 along c, with a harmonic mean of 15.1."]}, "run_times": {"this_property": ["r²SCAN single point with band energies, 16 runs (20 atoms, 144 k-points): from 13 s (bands at 120 k-points) to 1.9 min (bands at 1,162 k-points) on 16 vCPUs, summing to 12 min.", "BoltzTraP2, band interpolation and Boltzmann transport, 5 runs (20 atoms, 6 bands): from 4 s (54 irreducible k-points) to 28 s (2,072 irreducible k-points) on 4 vCPUs (Intel Xeon), summing to 64 s.", "BoltzTraP2, band interpolation and Boltzmann transport (20 atoms, 6 bands, 5,808 irreducible k-points): 2.1 min on 32 vCPUs (AMD EPYC).", "Together these used 4.3 vCPU-hours."]}}